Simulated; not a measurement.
{"film": "amorphous InGaZnO₄", "defect": "one H in an oxygen vacancy", "series": "Single H atoms in oxygen vacancies in amorphous InGaZnO₄, from site to site", "method": "Plane-wave PAW DFT in our DFT code, at the one k-point (¼, ¼, ¼) and at the film's own fixed lattice. r²SCAN found the structures, with the middle of a smooth cutoff at 330 eV in the searches and then at 540 eV. HSE06, DD-PBE0 and HISS are single points at those structures, at 510 eV. DD-PBE0 has 1/ε∞ = 0.276 of exact exchange, by the film's calculated ε∞, and HISS is a double range-separated hybrid. An even number of electrons was relaxed without spin, and then tested for a lower magnetic state in r²SCAN, but in the hybrids only at saddles with a narrow gap. \"HSE06, relaxed\" is no single point, but has each structure converged again in HSE06. At each charge DFT relaxed starting structures about the site, and for a full shell that stayed there a learned potential proposed more. The lowest form at the site was taken, which needn't be the lowest in the cell. Where hops were searched, it then settled, step by step, into any lower minimum that it reaches with its electrons kept, either over less than 0.2 eV or, if that minimum is no hop away, by a way no higher than its lowest hop. Values are for the settled form unless they say otherwise. Only forms with the H on metal were searched, and a hydroxyl beside trapped electrons may lie lower. Further electrons count as the defect's if a metal within 4.2 Å of the H has a good share of them, so their trap may be a new bond beside it. Some starts at −1 moved metals or an O by 1 to 3 Å to make room for one, and how fast such a form arises is unknown. The learned potential followed up only the first round of those starts, and only where that gave a new or lower form. A formation energy has the Fermi level at the conduction edge, counts O from ½O₂ and H from ½H₂ at rest, and has Kumagai and Oba's correction for a charge's images. A level (q/q′) is the Fermi level at which those charges tie. Levels are counted from the same method's conduction edge in the perfect cell, with its atoms at rest, so a negative one is in the gap and a positive one in the band. That edge is at Γ, from a 2×2×2 mesh. Electrons that spread over more than a quarter of the atoms are the band's, and give no value. Atoms' shares and charges, lengths and harmonic wavenumbers are r²SCAN's. A free energy adds the ideal gas and three modes for each atom that comes or goes, and no other change in the film's vibrations or edges. To see whether the glass itself had relaxed, each full shell's form was undone, with any missing O put back in the best of up to 25 holes. A form one hop away wasn't, and may include such a gain. It's the end of one of the lowest few hops, and others may end lower. In, Ga and Zn count as bonded to O within 2.65, 2.35 and 2.5 Å, and to H within 2.45, 2.2 and 2.25. A bond to O is broken or made if it passes that by 0.15 Å on both sides. Coordinates are in Å from the O, the vacant site, the H or the middle of two H.", "film's_making": "The film is modelled by 8 cubic, periodic and stoichiometric cells of 168 atoms, with no surface and no hydrogen of their own. A learned potential cooled each from a melt, at 10 K/ps from 1,900 to 700 K, at no pressure. r²SCAN relaxed the cells to zero pressure, though a cube keeps a shear stress of about 1 GPa, and aged them: it put a vacancy (neutral, and +2) or a proton at each O, or a hydride beside each metal atom, relaxed, undid that and relaxed again, and kept any form that was over 0.04 eV lower with no O–O or metal–metal bond. A wider search can still find lower ones. A sputtered or ALD film isn't made so, and its structure may differ.", "known_errors": "At 34 sites r²SCAN's search was repeated with twice the effort and another seed. Of their 60 forms, 49 kept their energy within 0.05 eV. Seven came out lower, by up to 0.4 eV (about 30% of r²SCAN's gap), and four higher, by up to 0.75. Forms in five compositions were relaxed again in cells eight times as large, in r²SCAN at the lower cutoff and with no new search. Some bare vacancies then gave their electrons to the band, and fell by 0.4 to 1.5 eV (30% of r²SCAN's gap or more), so the small cell can hold forms that a film wouldn't. They were all three neutral ones whose filled level lay within 0.3 eV of the conduction edge, three of 13 from there to 0.7, and seven of nine at +1 within 0.6, but none of 13 deeper forms. With electrons kept at the defect, 39 levels moved by 0.05 eV (root mean square; 4% of that gap), and 81 formation energies by 0.06, but 20 others, in which more than five atoms move over 0.5 Å, by 0.18 (15%). At the same structures, 16 r²SCAN levels differed in VASP by 0.04 eV, and 40 formation energies by 0.07 (root mean squares; 3 and 5% of the gap). From each method's conduction edge, 29 levels lay on average 0.57 eV higher in r²SCAN than in the RPA with G₀W₀'s edge, and 0.40 higher in HSE06 (19 and 14% of G₀W₀'s gap). DD-PBE0's and HISS's differed from the RPA's by 2 and 5% of it (root mean squares), though their gaps are 17% wider. Those tests were made before starts that rearrange the film were added at −1. With about twice the starts, that form's energy then stayed within 0.05 eV at 11 of 16 sites, fell at two, by up to 0.7 eV (about half of r²SCAN's gap), and rose at three, by up to 0.5. In cells eight times as large, 20 forms with two electrons trapped beside one H were relaxed again too. Five of the nine whose filled level lay over r²SCAN's conduction edge or within 0.3 eV of it gave them to the band, but none of 11 deeper ones. With their electrons kept, their levels moved by 0.05 eV (root mean square; 3% of r²SCAN's gap). ", "lab_check": "We found no measured thermodynamic level or formation energy of this defect in an amorphous film, so those and their trends with composition are unchecked. In crystalline ZnO, r²SCAN makes H on an O site a shallow donor, as is observed. Five of hydrogen's harmonic wavenumbers in crystalline ZnO and In₂O₃ were 5.3% from measured ones in r²SCAN (root mean square, with the stretches' anharmonicity taken out), which just misses our bar of 5%. This defect's two were 8% low and 5% high. HSE06's gap of amorphous InGaZnO₄ is 21% under measured ones, and DD-PBE0's and HISS's are 8 to 9% over.", "cell": {"atoms": "In24 Ga24 Zn24 O96", "side_Å": 12.93, "film's_density_g/cm³": 5.84}, "site": "cell 1, site 81 (InGa2), an O that was chosen at random, apart from its cell's others", "that_O_in_the_perfect_film": {"its_metals_(and_how_many_O_each_has)": "Ga at 1.89 Å (5 O), Ga at 1.89 Å (5 O), In at 2.20 Å (6 O)", "Bader_charge_e": -1.3, "electron's_potential_energy_over_the_mean_at_O_eV": 0.07, "atoms_within_3.5_Å_xyz": "O 0.00 0.00 0.00; Ga -1.25 -0.44 1.35; Ga -0.58 1.68 -0.65; In 2.17 -0.33 -0.07; O -1.53 1.61 1.31; O 0.44 1.55 -2.27; Zn -0.08 -2.64 -0.90; O -1.27 -2.41 0.72; O 1.53 -2.40 0.27; O -0.22 -1.11 2.83; O -0.78 -1.71 -2.45; Zn -0.40 0.19 -3.17; O 2.51 0.26 2.05; O 0.32 3.24 -0.25; Zn 0.47 -2.71 1.95; O 2.94 1.66 -0.31; O -3.29 -0.57 -0.76; O -2.26 2.22 -1.35"}, "cell's_gap_eV": {"r²SCAN": 1.29, "HSE06": 2.4, "DD-PBE0": 3.35, "HISS": 3.29, "HSE06, relaxed": 2.44}, "calculated_static_permittivity_in_the_correction": 13.1, "charges": [{"charge": "+1", "starting_structures": "28", "hydrogen_is": "H on metal", "hydrogen": [{"nearest_O_Å": 2.48, "its_metals": "Ga at 1.90 Å (4 O), In at 1.97 Å (5 O)", "Bader_charge_e": -0.47}], "from_the_chosen_site_Å": 0.44, "film's_change": {"furthest_move": "Zn by 0.93 Å", "move_over_0.5_Å": "2 Zn and 1 O", "bonds_broken": "1 In–O and 2 Zn–O", "bonds_made": "1 Ga–O and 2 Zn–O"}, "atoms_within_3.5_Å_xyz": "H 0.00 0.00 0.00; Ga -1.52 -0.37 1.08; In 1.94 -0.16 -0.30; O -1.77 1.55 0.79; Ga -1.00 2.11 -0.85; O 1.25 -2.28 0.17; O 0.17 1.53 -2.14; O -1.69 -2.09 0.28; Zn -0.31 -2.48 -1.09; O -0.49 -0.93 2.58; O 2.27 0.48 1.80; O -1.04 -1.51 -2.64; O 2.68 1.87 -0.54; Zn 0.92 0.29 3.17; Zn 0.55 -2.57 2.07; Zn -0.67 0.40 -3.34", "H's_wavenumbers_cm⁻¹": [1127, 870, 691], "formation_energy_eV": {"r²SCAN": 3.2, "HSE06": 3.31, "DD-PBE0": 3.77, "HISS": 4.1, "HSE06, relaxed": 3.33}, "of_which_the_images'_correction_in_r²SCAN_eV": 0.09, "to_add_for_a_free_energy_eV": {"for its O, against 0.2 bar of O₂": {"100 °C": -0.39}, "for its H, against 0.05 bar of H₂": {"100 °C": 0.28}, "note": "Those two gases can't be in equilibrium together. In H₂, water sets a far lower potential for O, which wasn't calculated."}}, {"charge": "0", "starting_structures": "4, of which 4 gave electrons to the conduction band", "no_form": "r²SCAN found none here, and the hybrids weren't tried."}, {"charge": "−1", "starting_structures": "75, of which 55 gave electrons to the conduction band, 1 trapped their charge elsewhere in the film and 2 went to another place or bonding", "hydrogen_is": "H on metal", "hydrogen": [{"nearest_O_Å": 2.414, "its_metals": "Ga at 1.53 Å (3 O)", "Bader_charge_e": -0.38}], "trapped_electrons": {"of_the_highest_filled_level": "In with 4 O has 32% (and gains 0.88 e), In with 5 O has 5% (and gains 0.14 e)", "closest_of_those_metals": "In–In at 3.11 Å, against 3.17 in the perfect film"}, "from_the_chosen_site_Å": 1.27, "film's_change": {"furthest_move": "O by 3.37 Å", "move_over_0.5_Å": "3 O, 1 Ga and 1 Zn", "bonds_broken": "5 In–O and 1 Ga–O", "bonds_made": "1 In–O and 3 Zn–O"}, "H's_wavenumbers_cm⁻¹": [2052, 606, 562], "trapped_electrons'_Kohn–Sham_level_eV": {"r²SCAN": -0.01, "HSE06": -0.53, "DD-PBE0": -1.34, "HISS": -0.95, "HSE06, relaxed": -0.61}, "formation_energy_eV": {"r²SCAN": 5.05, "HSE06": 4.62, "DD-PBE0": 4.26, "HISS": 4.61, "HSE06, relaxed": 4.57}, "of_which_the_images'_correction_in_r²SCAN_eV": 0.11, "to_add_for_a_free_energy_eV": {"for its O, against 0.2 bar of O₂": {"100 °C": -0.39}, "for its H, against 0.05 bar of H₂": {"100 °C": 0.31}, "note": "Those two gases can't be in equilibrium together. In H₂, water sets a far lower potential for O, which wasn't calculated."}}], "level_(+1/−1)_from_the_conduction_edge_eV": {"r²SCAN": 0.93, "HSE06": 0.65, "DD-PBE0": 0.25, "HISS": 0.26, "HSE06, relaxed": 0.62}, "stable_charge_at_the_conduction_edge,_before_any_hop": {"r²SCAN": "+1", "HSE06": "+1", "DD-PBE0": "+1", "HISS": "+1", "HSE06, relaxed": "+1"}, "those_methods_agree_on_it": true, "formation_energy_of_this_site's_vacancy_with_no_H,_before_any_settling_elsewhere,_by_charge_eV": {"+2": {"DD-PBE0": 3.91, "HISS": 4.19, "HSE06, relaxed": 3.15}, "0": {"r²SCAN": 4.02, "HSE06": 3.85, "DD-PBE0": 3.91, "HISS": 4.28, "HSE06, relaxed": 3.85}}, "energy_of_filling_it_from_H₂,_for_each_H,_with_electrons_at_the_conduction_edge_eV": {"from charge 0 to +1": {"r²SCAN": -0.82, "HSE06": -0.54, "HISS": -0.18, "HSE06, relaxed": -0.52}, "from charge +2 to +1": {"HISS": -0.09}}, "notes": ["At charge +1, the film doesn't go back once the defect is undone, but in r²SCAN stays 0.06 eV over where it began.", "At charge −1, in r²SCAN, the highest filled level lies over the conduction edge or within 0.3 eV of it, so in a larger cell the band may take its electrons."], "note_on_the_runs": "A run of rough relaxations has up to four, with the time of all and the steps of the longest.", "run_times": ["rough r²SCAN relaxations of a search, in our DFT code, 33 runs (168 atoms): 51 to 1,564 s each on 4 vCPUs (AMD EPYC, Intel Xeon).", "relaxations with a learned potential, and not DFT, 2 runs (168 atoms): 6 to 11 s each on one shared H100.", "rough r²SCAN relaxations of a search, in our DFT code, 22 runs (168 atoms): 58 to 683 s each on 8 vCPUs (AMD EPYC).", "r²SCAN relaxation and single point, in our DFT code, 4 runs (168 atoms): 175 to 214 s each on 8 vCPUs (AMD EPYC).", "single points in HSE06, DD-PBE0, HISS, with the search for lower states, in our DFT code, 2 runs (168 atoms): 39 to 60 s each on one H200.", "HSE06 relaxation and single point, in our DFT code, 2 runs (168 atoms): 20 to 24 s each on one H200.", "r²SCAN force constants by finite differences, in our DFT code, 3 runs (168 atoms): 173 to 223 s each on 8 vCPUs (AMD EPYC).", "single points in HSE06, DD-PBE0, HISS, with the search for lower states, in our DFT code (168 atoms): 46 s on one H100.", "HSE06 relaxation and single point, in our DFT code (168 atoms): 27 s on one H100.", "the molecule O₂ in each method, in our DFT code (2 atoms): 231 s on 8 vCPUs (AMD EPYC).", "the molecule H₂ in each method, in our DFT code (2 atoms): 114 s on 8 vCPUs (AMD EPYC).", "single points in r²SCAN, HSE06, DD-PBE0, HISS, with the search for lower states, in our DFT code (168 atoms): 117 s on one H200.", "single points in HSE06, with the search for lower states, in our DFT code (168 atoms): 53 s on one H200."]}